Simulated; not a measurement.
{"formula": "Mo2C", "space_group": "Pbcn", "property": "dilute substitutional solute", "of": {"solute": "Bi"}, "method": {"name": "r²SCAN supercell, relaxed in a fixed cell and corrected for its strain", "program": "dft", "known_error": "In pure non-magnetic metals, plain r²SCAN missed 22 measured heats of solution by 0.13 eV on average and up to 0.5, 32 changes of volume by 0.6 Å³ and up to 3.8, with transition metals' the worst, and 18 bindings with a vacancy by 0.07 eV and up to 0.2, and all three heats at saturation were 0.3 to 0.7 eV too high; no compound was checked."}, "notes": ["One atom of Bi took the place of one of Mo or C in a supercell of 48 atoms that repeats every 9.3 Å, and the atoms were relaxed in the fixed cell. Each of two unlike sites was calculated.", "No site between the atoms was calculated. Each relaxation kept its starting symmetry, so a lower form with less would have been missed. Zero-point motion and the entropy of vibrations are left out."], "caution": "Some of these results are doubtful; see the notes after them.", "structure": {"cell": {"a": 4.721, "b": 6.053, "c": 5.211}, "sites": [["Mo", "8d", 0.2456, 0.1223, 0.0797], ["C", "4c", 0, 0.3778, 0.25]], "relaxed_in": "r²SCAN", "starting_structure": "a calculated one from the Materials Project"}, "values": {"replaces": "Mo", "heat_of_solution_from_its_element_eV": 5.33, "chemical_potential_of_the_replaced_atom_for_that_heat_from_its_element_eV": -0.08, "heat_of_solution_at_saturation_eV": 5.33, "change_of_volume_Å3_per_solute_atom": 9.5}, "ground_state": {"method": "r²SCAN", "program": "dft", "energy_above_hull_meV_per_atom": 0, "magnetic_order": "none"}, "notes_on_the_results": {"notes": ["Its heat of solution on Mo is 5.33 eV, counted from rhombohedral Bi (space group R-3m). That is for the growth of the host that favours the solute most, with a chemical potential, counted from the element at 0 K, of −0.08 eV for Mo, in equilibrium with solid MoC from the Materials Project. It would be 8.23 eV on C, in the growth that favours each. So those differences aren't site preferences. In a growth in which the host is poorest in Mo, the Bi prefers the site of Mo to that of C by 3.06 eV. In a growth in which the host is poorest in C, the Bi prefers the site of Mo to that of C by 2.82 eV. None of the compounds of Bi that were calculated would form first in that growth, so the heat at saturation is the same. The higher that is, the less dissolves.", "Relaxing moves the nearest atoms: 3 C by 0.24 Å outwards on average. By the cell's stress and the host's bulk modulus, each atom of Bi would swell the crystal by 9.5 Å³, or 76% of a mean atom's volume. For the fixed cell's strain, 0.10 eV has been taken off its energy there. For so large a misfit, larger cells changed the heats by up to 0.2 eV in our tests. No moment was put on the solute."]}, "run_times": {"this_property": ["Choice of a supercell: 1 s on 16 vCPUs (Intel Xeon).", "r²SCAN single point (12 atoms, 1,024 k-points): 49 s on 4 vCPUs (Intel Xeon Platinum 8259CL).", "r²SCAN single point, 6 runs: from 7 s (12 atoms, 1,024 k-points) to 4.9 min (48 atoms, 256 k-points) on 16 vCPUs (AMD EPYC), summing to 10 min.", "r²SCAN relaxation in a fixed cell, 4 runs (48 atoms, 3×3×3 k-mesh): from 34 s (5 steps) to 73 s (10 steps) on 16 vCPUs (AMD EPYC), summing to 3.4 min.", "Together these used 3.6 vCPU-hours.", "Its runs, timed or not, include those on the perfect crystal, but not any shared ones behind its elements' energies and its competing phases."]}}